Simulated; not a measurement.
{"formula": "VCr3Al2", "space_group": "P4mm", "property": "plasma frequency and Fermi velocity", "method": {"name": "r²SCAN", "program": "The DFT code and BoltzTraP2 26.3.1", "known_error": "In our tests on 28 metals, its plasma frequencies missed the measured ones by 13% in the median and were mostly too high, most of all in the magnets Fe and FeSn, at 1.7 and 2.6 times the measured."}, "notes": ["BoltzTraP2 interpolated the bands from 234 irreducible k-points. The sums over the Fermi surface are at 300 K, without spin–orbit coupling. The plasma frequency is Drude's, unscreened. All electrons are taken to have one mean free path λ, which isn't calculated. Correlations that make electrons heavier are left out.", "These are the figures of the magnetic order that is given, and can change much with that order.", "The remaining notes are on the crystal's structure and ground state.", "r²SCAN puts the magnetic metals Cr, Fe and Co too low in energy beside many of their compounds, so one that has been made can seem unstable, most of all where that element is among its competing phases.", "r²SCAN can give a metal moments that are too large, or that the real one lacks, and can choose the wrong order."], "structure": {"cell": {"a": 3.047, "c": 8.826}, "sites": [["V", "1a", 0, 0, 0], ["Cr", "1a", 0, 0, 0.3601], ["Cr", "1b", 0.5, 0.5, 0.5052], ["Cr", "1b", 0.5, 0.5, 0.8598], ["Al", "1a", 0, 0, 0.6863], ["Al", "1b", 0.5, 0.5, 0.1796]], "relaxed_in": "r²SCAN", "starting_structure": "a guess, made by putting other elements into another crystal's structure, and relaxing or resizing it with learned potentials"}, "values": {"plasma_frequency_eV": 3.1, "rms_fermi_velocity_1e5_m_per_s": 3.32, "resistivity_times_mean_free_path_1e-16_ohm_m2": 18.2, "lowest_plasma_frequency_eV": 1.44, "highest_plasma_frequency_eV": 3.66, "resistivity_times_mean_free_path_along_best_axis_1e-16_ohm_m2": 13.1, "resistivity_times_mean_free_path_along_worst_axis_1e-16_ohm_m2": 78.9, "spin_polarisation_of_current_percent": -5}, "ground_state": {"method": "r²SCAN", "program": "dft", "energy_above_hull_meV_per_atom": 36, "magnetic_order": "ferrimagnetic"}, "notes_on_the_results": {"notes": ["The plasma frequency is 3.66 eV in the ab plane and 1.44 along c, with a root mean square of 3.10.", "The resistivity times λ is 13.1 × 10⁻¹⁶ Ω m² in the ab plane and 78.9 along c, with a harmonic mean of 18.2.", "The mean plasma frequency is 2.13 eV for the majority spin and 2.25 eV for the minority spin, which add in squares. In these sums the two spins have 0.15 and 0.30 states per eV and atom, with root-mean-square velocities of 3.92 and 2.97 × 10⁵ m/s. With one relaxation time, the current's spin polarisation is 5%, in favour of the minority spin."]}, "run_times": {"this_property": ["r²SCAN single point with band energies (6 atoms, 1,024 k-points, bands at 98 k-points, spin-polarised): 32 s on 4 vCPUs (AMD EPYC).", "r²SCAN single point with band energies, 2 runs (6 atoms, 1,024 k-points, spin-polarised): 15 s (bands at 234 k-points) and 19 s (bands at 320 k-points) on 16 vCPUs (AMD EPYC).", "BoltzTraP2, band interpolation and Boltzmann transport, 2 runs (6 atoms, 10 bands): 4 s (98 irreducible k-points) and 4 s (234 irreducible k-points) on 4 vCPUs (AMD EPYC).", "Together these used 12 vCPU-minutes."]}}